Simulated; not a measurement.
{"formula": "Si", "space_group": "Fd-3m", "property": "a dopant's or impurity's charge states, levels and formation energy", "of": {"defect": "Ga on Si's site"}, "series": ["Guests on Si's site in Si (Fd-3m)", "Ga on Si's site in different crystals"], "results": {"r²SCAN": {"method": {"name": "r²SCAN supercell at one k-point, searched from several starting structures in PBEsol, corrected for its size, and set against HSE06's band edges, with the energies of the states that are stable or nearly so from a larger supercell of 128 atoms at four k-points", "program": "VASP 6.6.1 for the supercells and the alignment of the band edges, and our DFT code for the host's permittivities, gap in HSE06 and competing phases, with our own scripts for the search, the relaxations and the size correction", "known_error": "As it's run here, 23 levels of single acceptors were 0.20 eV from measured ones on average, or 48% of their mean depth, and mostly too deep. It gave no value for 1 more, which may be the harder ones. The tests of the method as it's run here weren't blind: the calculation, and our rules for which values count, were refined after results on those cases had been seen, though nothing was fitted to them. With earlier builds and no larger supercell, a blind test missed our pass mark on 15 acceptors, whose depths were 0.20 eV from measured ones on average (75% of the mean depth), and mostly too large. Formation energies were checked only for 8 interstitial 3d metals in Si, and were 0.43 eV (16%) from measured ones on average, and mostly too low.", "formation_energies": "They are VASP's, all lowered by 0.01 eV, which is our DFT code's difference from it on single points at a charge of −1, each with its own elements. That is because VASP's PAW files here are lighter."}, "values": {"host_band_gap_in_HSE06_eV": 1.14, "stable_charges": [0, -1], "transition_levels": [{"charges": "0/-1", "above_valence_band_eV": 0.14, "below_conduction_band_eV": 1.0, "kind": "probably a shallow acceptor"}], "formation_energy_with_fermi_level_at_valence_band_top_eV": {"0": 0.98, "-1": 1.12}, "formation_energy_with_fermi_level_in_mid_gap_eV": 0.55, "growth_for_these_energies": {"favours_the_defect": "most", "chemical_potentials_from_elements_at_0_K_eV": {"Ga": 0.0, "Si": 0.0}, "in_equilibrium_with": ["elemental Ga"]}, "unpaired_electrons": {"0": 1, "-1": 0}}, "bader_charges": {"method": "Bader's partition of r²SCAN's density in our DFT code, on VASP's structures and spins, in units of e. They are usually much smaller than formal charges.", "doubt": "For this defect, or for many in silicon, our DFT code warned of the partition, or left some electrons in basins without a nucleus. So all these charges may be far off.", "by_the_cell's_charge": {"0": {"guest": 0.16, "atom_that_it_replaces": 0.0, "nearest_neighbours": [{"element": "Si", "count": 4, "mean_charge": 0.05, "in_the_perfect_crystal": 0.0}]}, "−1": {"guest": 0.16, "atom_that_it_replaces": 0.0, "nearest_neighbours": [{"element": "Si", "count": 4, "mean_charge": 0.08, "in_the_perfect_crystal": 0.0}]}}}, "second_code": {"method": "Our DFT code repeated the stable states in r²SCAN as single points on VASP's structures and spins, with its own PAW files and its own energies of the elements. It then searched each for a lower electronic state, with the spin free and the atoms held. The structures, the band edges, any change in a larger supercell and any hydrogen-like estimate are taken from the first calculation, so those aren't checked.", "levels_above_valence_band": {"(0/−1)": {"VASP_eV": 0.14, "dft_eV": 0.14, "difference_as_percent_of_the_gap": -0.5}}, "formation_energy_from_the_elements_in_mid_gap": {"VASP_eV": 0.56, "dft_eV": 0.55, "difference_as_percent": -2.0}, "search_by_charge": {"0": "It found no state more than 0.05 eV lower.", "−1": "It found no state more than 0.05 eV lower."}}}, "HSE06": {"method": {"name": "HSE06 supercell at one k-point, with the atoms relaxed from where r²SCAN left them after a search in PBEsol, and corrected for its size, with r²SCAN's changes of energy in a larger supercell of 128 atoms at four k-points", "program": "Our DFT code, after the semilocal runs in VASP 6.6.1, with our own scripts for the search, the relaxations and the size correction", "known_error": "As it's run here, 22 levels of single acceptors were 0.12 eV from measured ones on average, or 29% of their mean depth. It gave no value for 2 more, which may be the harder ones. The tests of the method as it's run here weren't blind: the calculation, and our rules for which values count, were refined after results on those cases had been seen, though nothing was fitted to them."}, "values": {"host_band_gap_eV": 1.14, "stable_charges": [0, -1], "further_charges_may_be_stable": true, "transition_levels": [{"charges": "0/-1", "above_valence_band_eV": 0.2, "below_conduction_band_eV": 0.94, "doubt": "Its hole may be widely spread, which in so small a cell makes it too deep"}]}}, "DD-RSH-CAM": {"method": {"name": "DD-RSH-CAM supercell at one k-point, with the atoms relaxed from where r²SCAN left them after a search in PBEsol, and corrected for its size, with r²SCAN's changes of energy in a larger supercell of 128 atoms at four k-points", "program": "Our DFT code, after the semilocal runs in VASP 6.6.1, with our own scripts for the search, the relaxations and the size correction", "known_error": "As it's run here, 20 levels of single acceptors were 0.53 eV from measured ones on average, or 122% of their mean depth, and mostly too deep. We count that as a miss. It gave no value for 4 more, which may be the harder ones. The tests of the method as it's run here weren't blind: the calculation, and our rules for which values count, were refined after results on those cases had been seen, though nothing was fitted to them."}, "values": {"host_band_gap_eV": 1.09, "stable_charges": [0, -1], "further_charges_may_be_stable": true, "transition_levels": [{"charges": "0/-1", "above_valence_band_eV": 0.26, "below_conduction_band_eV": 0.83, "doubt": "Its hole may be widely spread, which in so small a cell makes it too deep"}]}}}, "agreement": "The functionals r²SCAN, HSE06 and DD-RSH-CAM agree that this defect can turn negative (an acceptor level), and that it is stable at a charge of 0 and −1. A level counts here however deep it is, and needn't dope the crystal. Further charges may be stable in HSE06 and DD-RSH-CAM. The one level that can be compared is (0/−1): r²SCAN, HSE06 and DD-RSH-CAM put it 12%, 18% and 24% of the way up their gaps, and differ by 12% of the gap. These results aren't independent: the hybrids start from r²SCAN's structures and spins, or from each other's, and try no other charge, and r²SCAN takes HSE06's band edges.", "formation_energy_from_the_elements_in_mid_gap": {"about": "The guest comes from its element at 0 K, and any atom that it replaces returns to its own, so no compound limits their chemical potentials. The Fermi level is in the middle of HSE06's gap, and each method has its own lowest charge there. The elements have r²SCAN's structures and magnetic orders in each method, but for weak moments and moves worth under 0.05 eV, and any change that r²SCAN found in a larger supercell is added in each. Unless it's noted otherwise, the r²SCAN and rev-vdW-DF2 values are VASP's, shifted by our DFT code's difference from it on single points in r²SCAN. The HSE06 value comes from the same code and supercells as its levels, with no dispersion forces. The rev-vdW-DF2 value comes from single points in VASP on r²SCAN's structures and spins, at each charge within 0.5 eV of the lowest in r²SCAN. HSE06's and rev-vdW-DF2's formation energies haven't been checked against measurements.", "r²SCAN": {"program": "VASP, shifted towards our DFT code", "charge": -1, "energy_eV": 0.55}, "HSE06": {"program": "our DFT code", "charge": -1, "energy_eV": 0.58, "by_charge_with_fermi_level_at_valence_band_top_eV": {"0": 0.96, "−1": 1.16}}, "rev-vdW-DF2": {"program": "VASP, shifted towards our DFT code", "charge": -1, "energy_eV": 0.56}, "agreement": {"on_the_sign": "they agree", "spread_eV": 0.03, "spread_as_percent_of_the_mean_size": 5}}, "explaining_quantities": {"about": "These are for the first supercell, and the charges that came out stable, except those whose energy is only an estimate. Each functional relaxes from the last one's structure, and stops once it's predicted to gain under 8 meV more (16 in r²SCAN, after its first step), so distances may be a few hundredths of an Å off its own minimum, or still the last one's. One k-point can split bonds that should be equal, by as much as 6% for a soft centre in a narrow gap, and so a splitting of that size doesn't show a real distortion. A guest's move off its site may be false too. Orbitals are Kohn–Sham ones at the supercell's one k-point, which misses the band edges, and count from that functional's own valence-band top with no correction for the cell's charge, so they aren't transition levels. The nearest atoms needn't all be bonded.", "host_band_edges_on_r²SCAN's_structure_with_the_mean_potentials_aligned": {"r²SCAN": {"valence_band_top_eV": 0.0, "conduction_band_bottom_eV": 0.79}, "HSE06": {"valence_band_top_eV": -0.26, "conduction_band_bottom_eV": 0.88}}, "host_static_permittivity_in_r²SCAN_principal_values": [11.7, 11.7, 11.7], "r²SCAN": {"moments_and_shares": "within VASP's atomic spheres", "nearest_atoms_of_the_replaced_atom_Å": {"Si": [2.35, 2.35, 2.36, 2.36]}, "by_charge": {"0": {"no_atom_moved_in_this_functional": true, "nearest_atoms_Å": {"Si": [2.37, 2.37, 2.4, 2.4]}, "guest_off_its_site_Å": 0.01, "largest_move_of_a_host_atom_Å": 0.05, "the_cell's_moment_μB": 1, "moment_on_the_guest_μB": 0.05, "highest_filled_orbital": {"eV": 0.0, "percent_on_the_guest": 7}, "lowest_empty_orbital": {"eV": 0.14, "percent_on_the_guest": 10}}, "-1": {"no_atom_moved_in_this_functional": true, "nearest_atoms_Å": {"Si": [2.37, 2.37, 2.38, 2.38]}, "guest_off_its_site_Å": 0.01, "largest_move_of_a_host_atom_Å": 0.02, "the_cell's_moment_μB": 0, "highest_filled_orbital": {"eV": 0.03, "percent_on_the_guest": 9}, "lowest_empty_orbital": {"eV": 1.23, "percent_on_the_guest": 2}}}}, "HSE06": {"moments_and_shares": "Hirshfeld's and Voronoi's, in our DFT code", "nearest_atoms_of_the_replaced_atom_Å": {"Si": [2.35, 2.35, 2.36, 2.36]}, "by_charge": {"+1": {"is_settled": false, "nearest_atoms_Å": {"Si": [2.36, 2.36, 2.45, 2.45]}, "guest_off_its_site_Å": 0.05, "largest_move_of_a_host_atom_Å": 0.08, "the_cell's_moment_μB": 0, "highest_filled_orbital": {"eV": -0.57, "percent_on_the_guest": 12}, "lowest_empty_orbital": {"eV": 0.3, "percent_on_the_guest": 7}}, "0": {"nearest_atoms_Å": {"Si": [2.37, 2.37, 2.42, 2.42]}, "guest_off_its_site_Å": 0.03, "largest_move_of_a_host_atom_Å": 0.06, "the_cell's_moment_μB": 1, "moment_on_the_guest_μB": 0.09, "highest_filled_orbital": {"eV": -0.07, "percent_on_the_guest": 5}, "lowest_empty_orbital": {"eV": 0.34, "percent_on_the_guest": 8}}, "-1": {"no_atom_moved_in_this_functional": true, "nearest_atoms_Å": {"Si": [2.37, 2.37, 2.38, 2.38]}, "guest_off_its_site_Å": 0.01, "largest_move_of_a_host_atom_Å": 0.02, "the_cell's_moment_μB": 0, "highest_filled_orbital": {"eV": -0.05, "percent_on_the_guest": 6}, "lowest_empty_orbital": {"eV": 1.61, "percent_on_the_guest": 1}}}}, "DD-RSH-CAM": {"moments_and_shares": "Hirshfeld's and Voronoi's, in our DFT code", "nearest_atoms_of_the_replaced_atom_Å": {"Si": [2.35, 2.35, 2.36, 2.36]}, "by_charge": {"+1": {"is_settled": false, "nearest_atoms_Å": {"Si": [2.37, 2.37, 2.46, 2.46]}, "guest_off_its_site_Å": 0.05, "largest_move_of_a_host_atom_Å": 0.09, "the_cell's_moment_μB": 0, "highest_filled_orbital": {"eV": -0.54, "percent_on_the_guest": 13}, "lowest_empty_orbital": {"eV": 0.41, "percent_on_the_guest": 7}}, "0": {"nearest_atoms_Å": {"Si": [2.38, 2.38, 2.42, 2.42]}, "guest_off_its_site_Å": 0.02, "largest_move_of_a_host_atom_Å": 0.06, "the_cell's_moment_μB": 1, "moment_on_the_guest_μB": 0.09, "highest_filled_orbital": {"eV": -0.05, "percent_on_the_guest": 5}, "lowest_empty_orbital": {"eV": 0.43, "percent_on_the_guest": 8}}, "-1": {"no_atom_moved_in_this_functional": true, "nearest_atoms_Å": {"Si": [2.37, 2.37, 2.38, 2.38]}, "guest_off_its_site_Å": 0.01, "largest_move_of_a_host_atom_Å": 0.02, "the_cell's_moment_μB": 0, "highest_filled_orbital": {"eV": -0.03, "percent_on_the_guest": 6}, "lowest_empty_orbital": {"eV": 1.54, "percent_on_the_guest": 1}}}}}, "structure": {"host": {"relaxed_in": "r²SCAN", "relaxed_by": "our DFT code", "origin_choice": 2, "cell": {"a": 5.444}, "sites": [["Si", "8a", 0.125, 0.125, 0.125]], "starting_structure": "a measured one from the Crystallography Open Database"}, "defect_in_r²SCAN": {"supercell_vectors_Å": [[8.167, -8.167, 0.0], [8.167, 0.0, 8.167], [0.0, -8.167, 8.167]], "the_16_nearest_atoms_from_the_guest_by_charge_Å": {"0": [["Si", -1.37, -1.37, -1.36], ["Si", 1.38, 1.37, -1.35], ["Si", -1.37, 1.38, 1.41], ["Si", 1.38, -1.37, 1.41], ["Si", 0.02, 2.72, -2.71], ["Si", 2.72, 0.02, -2.71], ["Si", -2.72, -0.01, -2.72], ["Si", -0.01, -2.72, -2.72], ["Si", -2.72, 2.72, 0.01], ["Si", -2.72, -2.72, -0.01], ["Si", 2.72, -2.72, 0.01], ["Si", 2.72, 2.72, 0.0], ["Si", 0.01, -2.72, 2.74], ["Si", -2.72, 0.01, 2.74], ["Si", 2.73, -0.01, 2.74], ["Si", -0.01, 2.73, 2.74]], "-1": [["Si", -1.37, 1.38, 1.36], ["Si", 1.38, -1.37, 1.36], ["Si", 1.37, 1.37, -1.38], ["Si", -1.37, -1.37, -1.39], ["Si", 0.02, -2.72, 2.71], ["Si", -2.72, -2.72, -0.03], ["Si", -2.72, 0.02, 2.71], ["Si", -0.02, 2.72, 2.71], ["Si", 2.72, -0.02, 2.71], ["Si", 2.72, 2.72, -0.03], ["Si", 0.02, 2.72, -2.73], ["Si", -2.72, -0.01, -2.73], ["Si", 2.72, 0.02, -2.73], ["Si", -0.02, -2.72, -2.73], ["Si", -2.73, 2.73, 0.01], ["Si", 2.73, -2.73, 0.01]]}}}, "notes": {"on all the methods": ["Charges from +1 to −1 were calculated, in a supercell of 54 atoms whose images lie 11.5 Å apart. There, at one mean-value k-point, away from Γ, VASP relaxed 21 defect structures with PBEsol, and then, with r²SCAN, the best at each charge that the defect held. A relaxation stops, often at its first step in the second functional, once it is predicted to gain under 4 meV more in the first or 8 meV in the second (16 after its first step), and that gain is counted. One that runs out of steps may have up to 50 meV left. The size correction (after Kumagai and Oba) uses a static permittivity of 11.7. Of the structures in PBEsol, 12 began from random distortions, at charges of +1, 0 and −1. Where PBEsol left other forms near the best there, the lowest few were relaxed in r²SCAN too. That stage found no clearly lower state that is counted.", "Only the nearest neighbours are listed, so longer bonds may be left out.", "Every value leaves out spin–orbit coupling, which in r²SCAN narrows the host's gap by 0.02 eV (2%).", "The host was relaxed with its symmetry kept. On a coarser k-mesh that both codes took, VASP's gap with the supercell's PAW files differs from our DFT code's in HSE06 by +0.010 eV (+0.9%), and in DD-RSH-CAM by +0.034 eV (+3.1%).", "DD-RSH-CAM's share of exact exchange comes from the electronic permittivity in r²SCAN, and wasn't made self-consistent. Fitted to the screening in the random-phase approximation on r²SCAN's bands, its inverse range is 1.23 Å⁻¹.", "The search can still miss a lower structure. In 91 settled defects of a random sample, twelve further random starting structures at each charge that they held lowered the least energy at some Fermi level by over 0.1 eV in 11, in r²SCAN's first supercell. The median of those falls was 0.4 eV (17% of the gap), and the largest 1.9 eV. Counting unstable charges too, 27 of 424 states fell by over 0.1 eV. This record's values include no such further random structures.", "To scale any error here, 0.1 eV is 8.8% of this crystal's gap in HSE06. The tests and other runs of ours that the methods' notes cite mostly used earlier builds of the programs."], "on r²SCAN": ["Aligned by the mean electrostatic potential, HSE06's valence-band top lies 0.26 eV below r²SCAN's, and its conduction-band bottom 0.09 eV above r²SCAN's, whose gap is 0.79 eV with the supercell's settings. Unless it is said below, a deep level stays put while those edges move, so its depth changes by that edge's shift.", "With r²SCAN, VASP also relaxed the states that are stable or nearly so in a larger supercell, of 128 atoms whose images lie 15.4 Å apart, and corrected them likewise. That changed their energies by +0.02 eV at +1, +0.03 eV at 0 and −0.02 eV at −1. In that cell they and the perfect crystal were last relaxed with four k-points in place of one, which by itself changed their energies by up to 0.01 eV, except that a state with a trapped or a widely spread carrier kept one, and takes that change from a state without it. The results include those changes, while the structures are the first cell's. Any other charge takes the change of the nearest one that was repeated. Counting from the valence-band top, the first cell alone gave (0/−1) at 0.19 eV.", "At a charge of 0 the hole has a wide orbital made of the band's own states, so that hole's energy is counted from the valence-band top, and moves with it from r²SCAN to HSE06.", "At a charge of −1, it has 4 Si at 2.38 Å, where Si had 4 Si at 2.36 Å. At a charge of 0, with one unpaired electron and 39% of the atoms' spin on one Ga and five Si, it has 4 Si at 2.37 to 2.40 Å, where Si had 4 Si at 2.36 Å.", "With the Fermi level at the valence-band top, the formation energy is 1.01 eV at a charge of +1. By these runs that charge is never stable, and in a larger cell the defect may not keep it.", "With the Fermi level less than 0.02 eV below the conduction-band bottom its energy is below zero, so it would form until it had pushed the Fermi level back.", "The level (0/−1) is probably shallow, since nearly all of its depth is the correction for the cell's size.", "The chemical potentials rest on energies at 0 K in r²SCAN, by our DFT code, of the elements, the host and any competing phases, each relaxed within its symmetry and searched for lower magnetic states in small cells. Those phases were picked from lists of known and predicted crystals by earlier calculations and learned potentials' estimates, so one may have been missed. Unmeasured cells that seem to be only the host with a little of the guest weren't counted."], "on HSE06": ["Our DFT code then relaxed the perfect cell and three of the defect's structures in HSE06, on the same lattice. The perfect cell's atoms hardly moved. The valence-band top is the perfect cell's highest level, moved by HSE06's step from its k-point to the true top, and the gap of 1.1 eV is HSE06's by our DFT code.", "A carrier is widely spread in the hybrid. In so small a cell such a hole's exchange with itself and the size correction tend to make its level too deep, and it may really be shallow. The levels beside a charge of +1 aren't settled.", "A charge of +1 isn't counted, since its last carriers are probably the band's own, which only so small a cell holds near the defect.", "At each structure's end our DFT code searched for a lower electronic state, with the net spin free. The atoms were held in that search, so it can miss a state that is lower only once they have moved. For the states that count it found none more than 0.03 eV lower.", "With r²SCAN, VASP also relaxed the states that are stable or nearly so in a larger supercell, of 128 atoms whose images lie 15.4 Å apart, and corrected them likewise. That changed their energies by +0.02 eV at +1, +0.03 eV at 0 and −0.02 eV at −1. In that cell they and the perfect crystal were last relaxed with four k-points in place of one, which by itself changed their energies by up to 0.01 eV, except that a state with a trapped or a widely spread carrier kept one, and takes that change from a state without it. HSE06 wasn't run in that cell, and its energies at those charges are given the same changes. Any other charge takes the change of the nearest one that was repeated.", "As the Fermi level rises through the gap, the defect's charge seems to go from +1 to 0, then −1. (+1/0) isn't settled, and came out 0.01 eV above the valence-band top and 1.13 eV below the conduction-band bottom. (0/−1) lies 0.20 eV above the valence-band top and 0.94 eV below the conduction-band bottom.", "Counting from the valence-band top, the study from r²SCAN's energies, in the same gap, has (0/−1) at 0.14 eV.", "At a charge of −1, it has 4 Si at 2.38 Å, where Si had 4 Si at 2.36 Å. At a charge of 0, with one unpaired electron and 44% of the atoms' spin on five Si and one Ga, it has 4 Si at 2.37 to 2.42 Å, where Si had 4 Si at 2.36 Å. At a charge of +1, it has 4 Si at 2.36 to 2.45 Å, where Si had 4 Si at 2.36 Å.", "The defect's own relaxation in HSE06 gained 0.01 eV at +1, 0.01 eV at 0 and 0.00 eV at −1. At a charge of +1 and 0 a carrier has a wide orbital, which in so small a cell gains up to 0.12 eV too much by exchange with itself, so it may be bound that much less.", "The following capture's numbers are only for information, and aren't settled, since a carrier has a wide orbital, which so small a cell confines. At a charge of 0 the defect can capture an electron from the conduction-band bottom, which frees 0.94 eV. The atoms then move, by 0.6 amu^½ Å in mass-weighted distance, and give 0.09 eV to phonons, so the emission peaks at 0.85 eV. By the forces that set off that motion, the phonons' mean energy is 52 meV, and so the Huang–Rhys factor is 1.7. That makes the band 0.16 eV wide at half its height in the cold, and 0.18 eV at 300 K. The two states' parabolas cross 2.1 eV up, which is the classical barrier to capture without light. Any error in HSE06's gap passes into these energies."], "on DD-RSH-CAM": ["Our DFT code then relaxed the perfect cell and three of the defect's structures in DD-RSH-CAM, on the same lattice. The perfect cell's atoms hardly moved. The valence-band top is the perfect cell's highest level, moved by DD-RSH-CAM's step from its k-point to the true top, and the gap of 1.1 eV is DD-RSH-CAM's by our DFT code. DD-RSH-CAM's share of exact exchange falls from 100% at short range to 8% at long range, which is the inverse of the crystal's electronic permittivity, and is half way between at 0.4 Å.", "A carrier is widely spread in the hybrid. In so small a cell such a hole's exchange with itself and the size correction tend to make its level too deep, and it may really be shallow. The levels beside a charge of +1 aren't settled.", "A charge of +1 isn't counted, since its last carriers are probably the band's own, which only so small a cell holds near the defect.", "At each structure's end our DFT code searched for a lower electronic state, with the net spin free. The atoms were held in that search, so it can miss a state that is lower only once they have moved. For the states that count it found none more than 0.03 eV lower.", "With r²SCAN, VASP also relaxed the states that are stable or nearly so in a larger supercell, of 128 atoms whose images lie 15.4 Å apart, and corrected them likewise. That changed their energies by +0.02 eV at +1, +0.03 eV at 0 and −0.02 eV at −1. In that cell they and the perfect crystal were last relaxed with four k-points in place of one, which by itself changed their energies by up to 0.01 eV, except that a state with a trapped or a widely spread carrier kept one, and takes that change from a state without it. DD-RSH-CAM wasn't run in that cell, and its energies at those charges are given the same changes. Any other charge takes the change of the nearest one that was repeated.", "As the Fermi level rises through the gap, the defect's charge seems to go from +1 to 0, then −1. (+1/0) isn't settled, and came out 0.07 eV above the valence-band top and 1.01 eV below the conduction-band bottom. (0/−1) lies 0.26 eV above the valence-band top and 0.83 eV below the conduction-band bottom.", "Counting from the valence-band top, the study from r²SCAN's energies, in HSE06's gap of 1.1 eV, has (0/−1) at 0.14 eV. That puts (0/−1) 1.00 eV below HSE06's conduction-band bottom.", "At a charge of −1, it has 4 Si at 2.38 Å, where Si had 4 Si at 2.36 Å. At a charge of 0, with one unpaired electron and 42% of the atoms' spin on five Si and one Ga, it has 4 Si at 2.38 to 2.42 Å, where Si had 4 Si at 2.36 Å. At a charge of +1, it has 4 Si at 2.37 to 2.46 Å, where Si had 4 Si at 2.36 Å.", "The defect's own relaxation in DD-RSH-CAM gained 0.01 eV at +1, 0.01 eV at 0 and 0.00 eV at −1. At a charge of +1 and 0 a carrier has a wide orbital, which in so small a cell gains up to 0.16 eV too much by exchange with itself, so it may be bound that much less.", "The following capture's numbers are only for information, and aren't settled, since a carrier has a wide orbital, which so small a cell confines. At a charge of 0 the defect can capture an electron from the conduction-band bottom, which frees 0.83 eV. The atoms then move, by 0.6 amu^½ Å in mass-weighted distance, and give 0.08 eV to phonons, so the emission peaks at 0.75 eV. They relax too little within the cell for the phonons' energy to be told from noise, but by a classical estimate the band is 0.16 eV wide at half its height at 300 K. As it came, that energy is 52 meV, for a Huang–Rhys factor of 1.6, which is only for information. The two states' parabolas cross 1.6 eV up, which is the classical barrier to capture without light. Any error in DD-RSH-CAM's gap passes into these energies."]}, "run_times": ["HSE06 single point, with a search for lower states, in our DFT code (54 atoms): 59 s on 8 vCPUs (AMD EPYC).", "HSE06 relaxation, with a search for lower states, in our DFT code, 4 runs (54 atoms): 28 to 255 s each on 8 vCPUs (AMD EPYC).", "HSE06 band edges of the host in our DFT code (2 atoms): 4 s on 16 vCPUs (AMD EPYC).", "DD-RSH-CAM single point, with a search for lower states, in our DFT code (54 atoms): 73 s on 8 vCPUs (AMD EPYC).", "DD-RSH-CAM relaxation, with a search for lower states, in our DFT code, 4 runs (54 atoms): 30 to 419 s each on 8 vCPUs (AMD EPYC).", "DD-RSH-CAM band edges of the host in our DFT code (2 atoms): 5 s on 16 vCPUs (AMD EPYC).", "HSE06 single point, with a search for lower states, in our DFT code (54 atoms): 10 s on one H200.", "DD-RSH-CAM single point, with a search for lower states, in our DFT code (54 atoms): 9 s on one H200.", "HSE06 single point of a reference in our DFT code, 2 runs (2 to 4 atoms): 7 to 23 s each on 8 vCPUs (AMD EPYC).", "r²SCAN single point, with a search for lower states, in our DFT code, 3 runs (54 atoms): 37 to 65 s each on 8 vCPUs (AMD EPYC).", "r²SCAN single point of a reference in our DFT code, 2 runs (2 to 4 atoms): 2 to 6 s each on 8 vCPUs (AMD EPYC)."]}